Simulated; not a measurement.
{"formula": "Zn2In2S5", "space_group": "R3m", "property": "point defect", "of": {"defect": "In vacancy", "site": ["In", "3a", 0, 0, 0.407]}, "method": {"name": "r²SCAN+rVV10 supercell at one k-point, searched from several starting structures in PBEsol, corrected for its size, and set against HSE06's band edges", "program": "VASP 6.6.1, with our DFT code for the band edges and the permittivity, and pydefect 0.10.1 for the correction"}, "notes": ["Charges from +1 to −3 were calculated, in a supercell of 63 atoms whose images lie 10.2 Å apart. There, at one mean-value k-point, away from Γ, VASP relaxed 19 defect structures with PBEsol, and then, with r²SCAN+rVV10, the best at each charge that the defect held. A relaxation stops, often at its first step in the second functional, once it is predicted to gain under 4 meV more in the first or 8 meV in the second, and that gain is counted. One that runs out of steps may have up to 50 meV left. The size correction (after Kumagai and Oba) uses a static permittivity of 11.7 to 12.1 by axis, from our DFT code's perturbation theory with r²SCAN. That functional gives this crystal a direct gap of only 0.38 eV, so the permittivity is a rough one, from a coarse k-mesh that avoids the points of high symmetry. Of two sites it is on the one that is lowest at a charge of −3, by 3.59 eV in PBEsol. Its other charges were started only there, and on another site its levels may differ.", "Only the nearest neighbours are listed, so longer bonds may be left out."], "caution": "Some of these results are doubtful; see the notes after them.", "structure": {"cell": {"a": 3.864, "c": 45.492}, "sites": [["Zn", "3a", 0, 0, 0], ["Zn", "3a", 0, 0, 0.1691], ["In", "3a", 0, 0, 0.407], ["In", "3a", 0, 0, 0.585], ["S", "3a", 0, 0, 0.0961], ["S", "3a", 0, 0, 0.2233], ["S", "3a", 0, 0, 0.3522], ["S", "3a", 0, 0, 0.4886], ["S", "3a", 0, 0, 0.951]], "relaxed_in": "r²SCAN+rVV10", "starting_structure": "a calculated one from the Materials Project"}, "values": {"stable_charges": null, "transition_levels": null, "formation_energy_with_fermi_level_at_valence_band_top_eV": null, "formation_energy_with_fermi_level_in_mid_gap_eV": null}, "ground_state": {"method": "r²SCAN+rVV10", "program": "our DFT code", "energy_above_hull_meV_per_atom": 86, "magnetic_order": "none"}, "notes_on_the_results": {"notes": ["The band edges are HSE06's, by our DFT code, 0.9 eV apart. Aligned by the mean electrostatic potential, HSE06's valence-band top lies 0.35 eV below r²SCAN+rVV10's, and its conduction-band bottom 0.13 eV above r²SCAN+rVV10's, whose gap is 0.38 eV with the supercell's settings. Unless it is said below, a deep level stays put while those edges move, so its depth changes by that edge's shift.", "The defect's levels aren't settled, since at a charge of +1 the whole cell rearranged. Started from the same rearrangement, the perfect supercell falls by 1.14 eV in PBEsol, so at the search's rough settings the crystal itself isn't stable.", "The study goes on without counting those runs of the defect, so none of the numbers below is settled. Started from the distortion around one of the defect's states, the perfect supercell falls by 1.62 eV in PBEsol, and each state's energy may hold a gain of that kind. As the Fermi level rises through the gap, the defect's charge goes from 0 to −1, then −3. (0/−1) is shallow: no deeper state of its hole was found, and a hydrogen-like model with a calculated band mass of 0.86 free-electron masses binds it by roughly 0.083 eV. (−1/−3) isn't settled: at a charge of −2, no state was found that holds its hole, but with a calculated band mass of 0.86 free-electron masses that would be bound too tightly for a hydrogen-like model. Whatever that state's energy, the charges −1 and −3 cross 0.44 eV above the valence-band top and 0.41 eV below the conduction-band bottom. The charge of −1 may not be stable at all, since the state at a charge of −2 may lie lower.", "At a charge of −3, its 4 nearest S (at first 2.45 to 2.49 Å away) move by 0.1 to 0.4 Å inwards. At a charge of −1, one In atom nearby moves 1.5 Å, and then has 4 S at 2.39 to 2.51 Å, while 2 other In atoms move 1.4 Å, and two S have formed a bond of 2.09 Å.", "Formation energy, not settled: −0.59 eV with the Fermi level in mid-gap (−0.25 eV at the valence-band top and −1.85 eV at the conduction-band bottom), under the conditions of growth that favour the defect most, with a chemical potential, counted from the element at 0 K, of −1.96 eV for In, in equilibrium with elemental S, solid ZnS from the Materials Project and solid ZnIn₂S₄ from the Materials Project. Under the conditions that favour it least, it costs 1.64 eV more. Where the energy is below zero, the defect would form until it had moved the Fermi level. These energies put the crystal 86 meV per atom above its competing phases of other formulas, so it is taken as level with them, which narrows the chemical potentials' range or fixes them.", "At a charge of +1 at least one starting structure didn't settle, or rearranged the whole cell, and is left out. At a charge of −1 or above, the vacancy's holes can bond the anions around it in many ways. So further starting structures brought those anions together, or moved one towards the empty site. The most promising new structures, if any, were also relaxed in r²SCAN+rVV10, and count where it finds them clearly lower. A still lower one isn't ruled out.", "These further numbers aren't settled. Another state at a charge of +1 isn't counted, since the whole cell rearranged. If it is counted, then by r²SCAN+rVV10's own states, at +1, 0, −1 and −3, (+1/−1) lies 0.13 eV above the valence-band top. A rearranged cell's energy may include the 1.14 eV that the perfect supercell gains too. With a calculated band mass of 0.86 free-electron masses, a hydrogen-like model would bind the hole at a charge of −2 by roughly 0.75 eV, though it doesn't hold for so tight an orbit.", "The remaining notes are on the crystal's structure and ground state.", "In r²SCAN+rVV10, a gap as narrow as this crystal's is often half the real one, or less."], "on_the_method": {"known_error": "This sort of defect wasn't checked systematically, but donors' levels deeper than 0.1 eV were 0.4 eV from measured ones on average, and anion vacancies' 0.6 eV; formation energies were 0.5 eV off for Schottky and Frenkel pairs, nearly all in halides, and a like calculation of neutral oxygen vacancies was 0.8 eV off."}}, "run_times": {"this_property": ["Our DFT code, r²SCAN single point, 2 runs (9 atoms): 4 s (64 k-points) and 8 s (200 k-points) on 4 vCPUs (AMD EPYC).", "Our DFT code, r²SCAN single point with band energies, 2 runs (9 atoms, 128 k-points): 7 s (bands at 13 k-points) and 14 s (bands at 88 k-points) on 4 vCPUs (AMD EPYC).", "Our DFT code, HSE06 single point with band energies (9 atoms, 100 k-points, bands at 1 k-point): 58 s on 16 vCPUs (AMD EPYC).", "Our DFT code, r²SCAN single point with band energies (9 atoms, 121 k-points, bands at 4 k-points): 8 s on 4 vCPUs (AMD EPYC).", "Our DFT code, r²SCAN DFPT permittivity and Born charges with their ground state (9 atoms, 49 k-points): 4.4 min on 4 vCPUs (AMD EPYC).", "Our DFT code, r²SCAN DFPT Γ-point phonons with their ground state (9 atoms, 49 k-points): 9.1 min on 16 vCPUs (AMD EPYC).", "pydefect, finite-size charge corrections, 23 runs: 2 to 3 s each on 4 vCPUs, summing to 59 s.", "Its runs, timed or not, include those on the perfect crystal, and any on an element, but not those behind its hull of competing phases."]}}